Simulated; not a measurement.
{"formula": "Ca3AuGa2", "space_group": "Cmmm", "property": "orbital make-up of the electronic states", "method": {"name": "r²SCAN, with Löwdin's projections of the states", "program": "our DFT code", "known_error": "In our tests on 61 crystals, our DFT code and VASP agreed within 0.05 eV on a centre and 1 point on a share nine times in ten, but another choice of orbitals often changes a share by 10 to 60% of itself, and typically moves a centre by 0.1 eV, or by 0.3 for an early metal's d and 0.7 for a metal's p."}, "notes": ["Our DFT code projects the states on free atoms' orbitals, made orthogonal by Löwdin's method, and our own script averages over energy, so counts and shares are approximate.", "A shell's centre is the mean energy of the middle 80% of its filled states, over all its element's atoms, and its marks are the means around their 10% and 90% points. Its count includes its share of the bonds, so a formally empty shell has one too.", "Energies are from the Fermi level, and states are counted down to −12 eV, or −17 for Ga 4s and Ga 4p. A shell may have gaps between its marks, so its centre is a mean and needn't be a level. Weight in a distant band can pull a mark far out, and the centre too.", "Densities of states are of both spins, and are converged to about 5%, except beside narrow peaks and in dips. Those at the Fermi level are averaged over about 0.1 eV, so beside a steep edge they take in its tail.", "The rest of the states lies in shells that aren't named, such as most elements' outer s, or in no orbital, as between the atoms. Most metals' empty p shells aren't projected on, so their neighbours' counts and shares take in part of that weight.", "The empty d shell of Ca is projected on for the shares, and not for the counts.", "The d shell of Ca is wide enough to take in part of the neighbours' states, so its weight at the Fermi level can be too high.", "These states are calculated without spin–orbit coupling, which would split Au 5d."], "structure": {"cell": {"a": 5.112, "b": 15.49, "c": 3.642}, "sites": [["Ca", "2a", 0, 0, 0], ["Ca", "4i", 0, 0.3391, 0], ["Au", "2c", 0.5, 0, 0.5], ["Ga", "4j", 0, 0.1756, 0.5]], "relaxed_in": "r²SCAN", "starting_structure": "a calculated one from the Alexandria database"}, "values": {"filled_shells": {"Au 5d": {"electrons_per_atom": 9.8, "centre_eV": -4.62, "lower_mark_eV": -5.0, "upper_mark_eV": -4.3}, "Ga 4s": {"electrons_per_atom": 1.6, "centre_eV": -5.8, "lower_mark_eV": -7.2, "upper_mark_eV": -2.8}, "Ga 4p": {"electrons_per_atom": 2.8, "centre_eV": -1.51, "lower_mark_eV": -4.5, "upper_mark_eV": -0.4}}, "states_at_the_fermi_level_per_eV_per_atom": 0.49, "mean_states_per_eV_per_atom_in_ranges_from_the_fermi_level": {"−1.5 to 0 eV": 0.55, "−0.3 to 0 eV": 0.5, "0 to 0.3 eV": 0.46, "0 to 1.5 eV": 0.45}, "shares_at_the_fermi_level_percent": {"Ca 3d": 38, "Ga 4p": 38, "Ga 4s": 3, "Au 5d": 1, "the rest": 19}, "states_at_the_fermi_level_per_eV_per_atom_of_its_element": {"Ca 3d": 0.38, "Au 5d": 0.041, "Ga 4s": 0.049, "Ga 4p": 0.55}}, "ground_state": {"method": "r²SCAN", "program": "our DFT code", "energy_above_hull_meV_per_atom": 51, "magnetic_order": "none"}, "notes_on_the_results": {"notes": ["Within 1.5 eV of the Fermi level the density of states, per eV and atom and averaged over about 0.1 eV, is highest (0.75) at −1.10 eV. Within 1.5 eV of the Fermi level it is lowest (0.40) at −0.40 eV."]}, "run_times": {"this_property": ["Our DFT code, r²SCAN single point with density of states, 2 runs (6 atoms, 640 k-points, 3,528-point k-mesh for the density of states): 22 s each on 16 vCPUs (AMD EPYC).", "Of these, the runs added for the analysis of the shells (methods run: r²SCAN) used 5.9 vCPU-minutes.", "Of these, the runs added for the analysis of the Fermi level (methods run: r²SCAN) used 5.9 vCPU-minutes.", "A calculation may also rest on runs that weren't added for it."]}}